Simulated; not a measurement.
{"formula": "Li8PbSn2", "space_group": "R-3m", "property": "Mössbauer parameters", "of": {"nucleus": "119Sn"}, "method": {"name": "r²SCAN", "program": "dft", "known_error": "In our tests its isomer shifts missed 27 measured ones by 0.12 mm/s on average, and its splittings were typically a quarter off, and too large for tin(II)."}, "notes": ["The parameters are for atoms at rest. Velocities are for the γ ray of 23.87 keV. The splitting has the sign of eQVzz, for the excited level's tabulated quadrupole moment Q of −132 mb (Stone, IAEA, INDC(NDS)-0833, 2021).", "The isomer shift is against CaSnO₃ or SnO₂, from the density at the nucleus by a straight line that is fitted to the measured shifts of 27 sites. How well it ranks similar crystals hasn't been tested.", "Spin–orbit coupling is left out, which can move the gradients at and beside Pb and Sn. In our tests it moved some heavy elements' by next to nothing, and Bi's in Bi₂Se₃ by over half."], "values": {"sites": {"Sn": {"isomer_shift_mm_per_s": 1.95, "quadrupole_splitting_mm_per_s": -0.55, "Vzz_1e21_V_per_m2": 6.62, "asymmetry": 0, "Vzz_axis": "along c (along its bonds to Li and Sn)"}}}, "structure": {"cell": {"a": 4.685, "c": 31.629}, "sites": [["Li", "6c", 0, 0, 0.089], ["Li", "6c", 0, 0, 0.1778], ["Li", "6c", 0, 0, 0.2712], ["Li", "6c", 0, 0, 0.3635], ["Pb", "3a", 0, 0, 0], ["Sn", "6c", 0, 0, 0.4546]], "relaxed_in": "r²SCAN", "starting_structure": "a calculated one from the Open Quantum Materials Database"}, "ground_state": {"method": "r²SCAN", "program": "dft", "energy_above_hull_meV_per_atom": 0, "magnetic_order": "none"}, "notes_on_the_results": {"notes": ["By Löwdin's projections, Sn's valence shell holds 1.53 s and 3.70 p electrons, of which the p orbital along the axis of Vzz holds 1.04 electrons, and the two across it 1.33 each on average. These counts move charge from anions to cations, so they compare only between sites with like neighbours, and to about 0.03 electron. In our tests such counts followed large changes of a gradient, but not always those of about 10%. In a few test crystals an s electron was worth about +3.6 mm/s of shift, and a p electron −0.4."]}, "run_times": {"this_property": ["r²SCAN single point with electric field gradients (11 atoms, 968 k-points): 10 s on 16 vCPUs (Intel Xeon).", "r²SCAN single point with electric field gradients (11 atoms, 512 k-points): 16 s on 4 vCPUs (Intel Xeon).", "r²SCAN single point (11 atoms, 512 k-points): 32 s on 4 vCPUs (Intel Xeon).", "Together these used 5.9 vCPU-minutes."]}}